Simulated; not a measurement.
{"formula": "NaSc3Br8", "space_group": "Cmc2_1", "property": "Bader charges", "method": {"name": "r²SCAN+rVV10, with Bader's analysis of the density", "program": "our DFT code", "known_error": "In our tests on over 100 crystals, our DFT code's and VASP's mean charges of an element differed by 0.01 e in the median, and by about 0.3 e at most, in perchlorates, where our DFT code's match a calculation with all the electrons."}, "notes": ["Sites are numbered by element in the order of the structure's list, and are given only where an element's atoms differ by 0.05 e or more.", "A Bader charge is not an oxidation state: in a salt it's usually smaller, and in an alloy it also counts how the atoms share the space.", "Our own script averages the atoms' charges, and gives any maximum of the density on a bond between two like atoms of a non-metal or metalloid to those atoms.", "The remaining notes are on the crystal's structure and ground state.", "Without a U, the gap in r²SCAN+rVV10 of a compound with moments on an open d shell can be several times too narrow.", "r²SCAN+rVV10 can choose the wrong magnetic order, or give one to a crystal that really has none."], "caution": "The crystal's structure or ground state is in some doubt; see the notes after the results.", "values": {"mean_charges_e": {"Na": 0.87, "Sc": 1.69, "Br": -0.74}, "charges_of_unlike_sites_e": {"Br1": -0.72, "Br2": -0.78, "Br3": -0.72, "Br4": -0.72, "Br5": -0.74, "Br6": -0.75}, "mean_basin_volumes_Å3": {"Na": 9.1, "Sc": 11.7, "Br": 36.4}}, "structure": {"cell": {"a": 7.769, "b": 13.013, "c": 13.341}, "sites": [["Na", "4a", 0, 0.157, 0], ["Sc", "4a", 0, 0.3115, 0.2585], ["Sc", "8b", 0.2417, 0.0898, 0.2614], ["Br", "4a", 0, 0.0036, 0.6493], ["Br", "4a", 0, 0.155, 0.3952], ["Br", "4a", 0, 0.3362, 0.8749], ["Br", "4a", 0, 0.4991, 0.1471], ["Br", "8b", 0.2352, 0.4148, 0.3724], ["Br", "8b", 0.2491, 0.2505, 0.6358]], "relaxed_in": "r²SCAN+rVV10", "starting_structure": "a calculated one from the Alexandria database"}, "ground_state": {"method": "r²SCAN+rVV10", "program": "our DFT code", "energy_above_hull_meV_per_atom": 11, "magnetic_order": "antiferromagnetic", "kind_of_order_is_decided_in_this_method": false}, "notes_on_the_results": {"notes": ["The remaining notes are on the crystal's structure and ground state.", "The crystal's relaxation began in space group P6_3mc with 24 atoms in the primitive cell, and didn't keep that symmetry.", "Against the structure on which the magnetic orders were first compared, the lowest one's relaxation strains the crystal by up to 2.0% and shifts atoms by up to 0.23 Å."]}, "run_times": {"this_property": ["Our DFT code, r²SCAN+rVV10 single point with Bader charges (48 atoms, 96 k-points, spin-polarised): 2.7 min on 16 vCPUs (AMD EPYC)."]}}